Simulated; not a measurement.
{"formula": "PbPuO4", "space_group": "Pbcm", "property": "relaxed structure and formation energy", "method": {"name": "r²SCAN+U (U = 1 eV on Pu)", "program": "dft", "known_error": "On 18 oxides and halides of Np and Pu in our tests, each left out of the fit of its elements' energies, it missed measured formation enthalpies by 0.04 eV per atom on average, but, partly against estimated enthalpies, it put some halides 0.05 to 0.27 too low."}, "notes": ["A learned potential took the relaxation's first steps, and DFT finished it. No distortion of lower symmetry was looked for, except any that an order of spins or orbitals brings, so the crystal may be unstable against one.", "The values with spin–orbit coupling rest on a further run, with no atom moved and the spins started along c. All the others leave it out. Without spin–orbit coupling, the formation energy of a compound of Pb or Bi is probably too low.", "The hull is built from a list of measured and predicted phases of these elements, in the same method. Most of those were relaxed by a learned potential and then loosely by DFT, which in a few left the potential's cell as it was.", "The energies of the metals with a U, and of O₂, F₂ and Cl₂, each have a shift that is fitted to measured formation enthalpies.", "The density takes Pu's mass number as 244.", "A label such as O1 counts that element's sites, in the structure's order.", "The formation energy is relative to fcc Pb, Pu's fitted energy and O₂'s fitted energy.", "Our list of phases has no other structure of this formula, so none was compared.", "The moments on plutonium are the spins alone, without the orbital moment, which opposes the spin and is usually as large or larger. The real moments on plutonium, and their order, may be quite different, or they may vanish.", "Plutonium has no stable isotope, so this crystal is radioactive.", "The formation energy isn't corrected for spin–orbit coupling.", "In our tests on NpO₂ and PuO₂, the gap in r²SCAN+U was 0.9 to 1.4 eV too narrow (against the measured gaps in McCleskey et al., J. Appl. Phys. 113, 013515, 2013).", "With spin–orbit coupling a gap in r²SCAN+U is usually too narrow, so it needn't be nearer the real one than the gap without.", "r²SCAN+U can choose the wrong magnetic order, or give one to a crystal that really has none."], "caution": "Some of these results are doubtful; see the notes after them.", "values": {"formation_energy_eV_per_atom": -2.225, "energy_above_hull_meV_per_atom": 112, "band_gap_eV": 1.09, "gap_is_direct": false, "least_direct_gap_eV": 1.22, "density_g_per_cm3": 9.59, "volume_Å3_per_atom": 14.87, "magnetic_order": "ferromagnetic", "kind_of_order_is_decided_in_this_method": true, "net_moment_μB_per_formula_unit": 2.0, "band_gap_with_spin_orbit_eV": 0.95, "dimensions_of_bonding": 3, "is_polar": false, "nearest_neighbours_Å": {"Pu–O": 1.84, "Pb–O": 2.46}, "neighbours": {"Pb": "7 O at 2.46 to 2.86 Å [2 more O at 3.14 Å]", "Pu": "6 O (2 at 1.84 and 4 at 2.21 Å, the nearest two 180° apart) [PuO₆ octahedron, uneven bonds]", "O1": "2 Pu at 2.21 Å (130° apart) and 2 Pb at 2.67 Å", "O2": "2 Pu at 2.21 Å (138° apart) and 1 Pb at 2.46 Å", "O3": "1 Pu at 1.84 Å and 2 Pb at 2.53 and 2.86 Å"}, "shortest_distances_of_other_pairs_Å": {"Pb–Pu": 3.69}, "lowest_mixture_of_other_formulas": [{"formula": "PbO2", "space_group": "P4_2/mnm", "share_of_atoms": 0.5, "formation_energy_eV_per_atom": -1.063, "structure_is_from": "the Materials Project"}, {"formula": "PuO2", "space_group": "Fm-3m", "share_of_atoms": 0.5, "formation_energy_eV_per_atom": -3.613, "structure_is_from": "the Materials Project"}], "energy_above_that_mixture_meV_per_atom": 112}, "structure": {"cell": {"a": 5.401, "b": 8.012, "c": 8.248}, "sites": [["Pb", "4d", 0.4794, 0.2025, 0.25], ["Pu", "4a", 0, 0, 0], ["O", "4c", 0.1737, 0.25, 0], ["O", "4d", 0.138, 0.5366, 0.25], ["O", "8e", 0.2932, 0.583, 0.5808]], "relaxed_in": "r²SCAN+U (U = 1 eV on Pu)", "before_relaxation": {"source": "a guess, made by putting other elements into another crystal's structure, and relaxing or resizing it with learned potentials", "space_group": "Pbcm", "cell": {"a": 5.529, "b": 7.929, "c": 8.136}, "sites": [["Pb", "4d", 0.4898, 0.1974, 0.25], ["Pu", "4a", 0, 0, 0], ["O", "4c", 0.1606, 0.25, 0], ["O", "4d", 0.135, 0.5379, 0.25], ["O", "8e", 0.2957, 0.582, 0.5767]]}}, "notes_on_the_results": {"notes": ["Through its 7 O, Pb shares edges with 2 Pb and 2 Pu, and corners with 2 Pb and 6 Pu. Through its 6 O, Pu shares edges with 2 Pb, and corners with 6 Pb and 4 Pu (Pu–O–Pu 130 to 138°).", "The relaxed crystal is itself among the listed phases, one built by analogy with a form of PbUO₄.", "Occupations of the f shells' natural orbitals, out of 1 for each spin, with U = 1 eV on Pu: Pu, majority 0.99, 0.98, 0.62, 0.33, 0.32, 0.21, 0.19 and minority 0.47, 0.22 × 2, 0.13 × 2, 0.06, 0.00. These 5f orbitals are found without spin–orbit coupling, which would mix them, so the real states are combinations of them.", "The electrons with a U may settle in several states, and this is the lowest that a search found in this cell.", "The band gap runs from the top of the valence bands at the zone-boundary point k = (0.5, 0, 0) in the minority spin to the bottom of the conduction bands at Γ in the other. The least direct gap within one spin lies at the zone-boundary point k = (0.5, 0, 0). Here k is in the reciprocal axes of the conventional cell.", "Spin–orbit coupling changes the gap by at most a third, and on average narrows the direct gaps by under a third of the least one, so the bands are taken not to be inverted by it."]}, "run_times": {"relaxation_and_ground_state": ["The learned potential PET-OMat, first guess at the structure, which DFT may not use (24 atoms): 10 s on 4 vCPUs (AMD EPYC).", "r²SCAN+U single point, 20 runs: from 63 s (24 atoms, 16 k-points, spin-polarised, light settings) to 12 min (48 atoms, 8 k-points, spin-polarised, light settings) on 4 vCPUs (Intel Xeon), summing to 84 min.", "r²SCAN+U single point, 6 runs (spin-polarised): from 28 s (48 atoms, 8 k-points, light settings) to 2.8 min (24 atoms, 24 k-points) on 16 vCPUs, summing to 7.7 min.", "r²SCAN+U search for the lowest filling of the orbitals, 2 runs (24 atoms, 12 k-points, spin-polarised, light settings): 71 s to 7.5 min each on 4 vCPUs (Intel Xeon).", "r²SCAN+U relaxation (24 atoms, 24 k-points, spin-polarised, 9 steps): 5.0 min on 16 vCPUs (Intel Xeon).", "r²SCAN+U single point with band energies, 3 runs (24 atoms, spin-polarised): from 51 s (16 k-points, bands at 16 k-points) to 1.7 min (128 k-points, bands at 11 k-points) on 16 vCPUs, summing to 3.8 min.", "r²SCAN+U+SOC single point with band energies, 2 runs (24 atoms, 16 k-points): 6.6 min (bands at 16 k-points) and 23 min (with a search for the band edges over many further k-points) on 16 vCPUs (Intel Xeon).", "Together these used 18 vCPU-hours."]}}